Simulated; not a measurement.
{"step": "OSiO* → SiO* + O*", "face": "Ru(10-15)", "about": "Part of a survey of atoms and small clusters of C, B, Si and P, some with N or O, which a precursor or co-reactant might leave in the thermal atomic layer deposition of Ru on itself. The slab was cut from the crystal at rev-vdW-DF2's lattice (a = 2.711, c = 4.276 Å), and is 7.2 Å thick, with its lowest 50% of atoms held. It has narrow (0001) terraces, between steps of both close-packed sorts. In rev-vdW-DF2's tests of this slab with Cl, CO and an adatom, a finer k-mesh than the energies' moved an energy of adsorption by up to 0.01 eV (0.6%), a wider cell (where the site was the same) by 0.01 eV (0.6%), and more held layers by 0.13 eV (7.0%), where the percentages are of those energies' mean size.", "method": "Plane-wave PAW DFT in our DFT code. rev-vdW-DF2 made the structures and vibrations, from starts that learned potentials proposed, and r²SCAN+rVV10, optB88-vdW and RPBE are single points on those structures. optB88-vdW is close kin to rev-vdW-DF2, so their agreement shows little, and RPBE has no dispersion, so it binds large fragments too weakly. A star marks what is adsorbed. Each fragment is alone in its cell on a clean face, where a film that grows is crowded and rough. Energies are electronic, with no zero-point energy unless they say so. The slab is Ru80, with its lowest 40 atoms held, in a cell of 1.35 nm² by 22.5 Å, with a dipole correction. Its k-mesh is 2×2 shifted for structures and 3×3 for energies, which are extrapolated from a Gaussian smearing of 0.2 eV. Each energy had a search for lower electronic states. rev-vdW-DF2's also tested for a magnet, and the other methods have spin only where it found one. Wavenumbers are with the slab held still, so by the reduced mass the stretch of a bond to one of its atoms is too low, by up to about half where that atom is much the lighter. Reactants and products are each at their lowest found, and apart, from runs that aren't among those timed here. Atoms count as bonded within 1.22 times the sum of their covalent radii plus 0.1 Å, and hollows of different stacking aren't told apart.", "search": "The learned potential PET-MAD began 18 scans and 40 guesses with the bonds half made, and refined the lowest, which it also tried at 24 other places. Another learned potential climbed from 32 copies of the lowest tops. DFT tried 4 of the lowest paths, and a lower one may exist. Moves between sites and conformers are taken to be faster than the step. One calculator jumped between all these structures, which is the likely cause of any warning on its trajectory's energy.", "known_errors": ["Against 15 barriers of small molecules on Ru, Rh, Ir and NiAl, derived from measurements (three are those of functionals that match molecular beams, one of them RPBE), the mean absolute error was 0.41 eV (46% of the mean size) in rev-vdW-DF2, 0.50 (55%) in r²SCAN+rVV10, 0.35 (39%) in optB88-vdW and 0.16 (18%) in RPBE. On average rev-vdW-DF2 put the 7 from the gas 0.56 eV (77%) too low, the 5 splittings on the surface 0.29 eV (31%) too low and the 3 recombinations 0.28 eV (22%) too high. In rev-vdW-DF2, 29 differences between them of over 0.2 eV (0.87 on average) were 58% off, and 86% had the right sign. So rev-vdW-DF2 missed our pass mark (0.2 eV and 25%, with differences under 50% off and 85% right in sign). RPBE met it. Trends between faces are barely tested. No measured case had a halogen, a precursor or a large ligand, or was on Mo or a silicide.", "No measured case had B, Si, P, a bare cluster or a C–C scission, and the error in an energy of formation grows with each atom.", "A random 162 steps were searched again on PET-MAD alone, about three times as hard and from another seed. In rev-vdW-DF2 its top was over 0.1 eV lower (about 14% of a typical barrier) in 24, and that much higher in 11. Only 10 of the lower ones were converged saddles that lead to the products, and those were at most 0.5 eV lower.", "As a test of the program alone, VASP made r²SCAN+rVV10 single points on the same structures for 1099 steps of smaller fragments without spin. Its barriers differed from our DFT code's by a mean 0.004 eV (0.6% of their mean size), and by at most 0.03."], "outcome": "The top is a saddle that was converged on DFT's forces, with a negative curvature along its mode. DFT relaxations from its two sides gave the structures before and after it. Those could stop at 0.05 eV/Å, so either may be a shelf and no true minimum.", "top_above_the_reactants_eV": {"rev-vdW-DF2": 1.12, "r²SCAN+rVV10": 1.33, "optB88-vdW": 1.13, "RPBE": 1.01, "range": "0.32 eV, 28% of their mean size (0.21 eV without RPBE)"}, "reaction_energy_eV": {"rev-vdW-DF2": -0.31, "r²SCAN+rVV10": -0.28, "optB88-vdW": -0.26, "RPBE": -0.29, "range": "0.05 eV, 18% of their mean size (0.05 eV without RPBE)", "signs": "agree"}, "rates": {"about": "By transition-state theory, at kT/h over the highest in free energy of the top and the two sides, with no tunnelling, diffusion or count of equivalent paths. Where two fragments meet, a constant is per site, and is to be multiplied by both coverages. The adsorbate's atoms vibrate harmonically on a rigid slab, with imaginary modes and those under 50 cm⁻¹ raised to that, which understates the entropy of what is loosely bound.", "°C": [200, 300, 400], "forward": {"rev-vdW-DF2_zero_point_change_to_the_top_eV": -0.03, "rev-vdW-DF2_prefactor_over_the_top_at_300_°C_per_s": "8.9e+12", "log10_rate_constant_per_s": {"rev-vdW-DF2": [1.4, 3.4, 4.9], "r²SCAN+rVV10": [-0.9, 1.6, 3.3], "optB88-vdW": [1.2, 3.3, 4.8], "RPBE": [2.5, 4.3, 5.6], "range": [3.4, 2.7, 2.3], "range_without_RPBE": [2.3, 1.8, 1.6]}}, "backward": {"rev-vdW-DF2_zero_point_change_to_the_top_eV": -0.02, "rev-vdW-DF2_prefactor_over_the_top_at_300_°C_per_s": "1.1e+13", "log10_rate_constant_per_s": {"rev-vdW-DF2": [-2.0, 0.6, 2.5], "r²SCAN+rVV10": [-4.0, -1.0, 1.1], "optB88-vdW": [-1.6, 0.9, 2.8], "RPBE": [-0.7, 1.7, 3.4], "range": [3.3, 2.7, 2.3], "range_without_RPBE": [2.4, 1.9, 1.7]}}}, "in_rev-vdW-DF2": {"apart": {"OSiO*": "O to 1 Ru; Si to 5 Ru; O to 2 Ru", "O*": "O to 2 Ru", "SiO*": "O to 2 Ru; Si to 5 Ru"}, "along_the_path": {"before": {"eV_against_the_top_on_the_structures_mesh": -0.82, "parting_Si2–O3_Å": 1.67, "bonded": "O to 1 Ru (×2); Si to 5 Ru"}, "top": {"eV_against_the_top_on_the_structures_mesh": 0.0, "parting_Si2–O3_Å": 2.51, "bonded": "O to 1 Ru (×2); Si to 5 Ru"}, "after": {"eV_against_the_top_on_the_structures_mesh": -0.93, "parting_Si2–O3_Å": 3.79, "bonded": "O to 2 Ru (×2); Si to 5 Ru"}}, "at_the_top": {"bonds_to_the_slab_Å": {"O1–Ru(s)": [2.01], "Si2–Ru(s)": [2.43, 2.48, 2.49, 2.76, 2.89], "O3–Ru(s)": [1.75]}, "own_bonds_Å": {"O1–Si2": 1.65}, "bader_charge_e": -0.73, "bader_charges_e": {"O1": -1.27, "Si2": 1.29, "O3": -0.75}, "work_function_eV": {"clean": 4.87, "with_it": 5.26}, "d_band_centre_of_the_bonded_atoms_when_clean_eV": -1.45, "largest_move_of_a_slab_atom_Å": 0.11, "wavenumbers_cm-1": "183i 126 146 180 237 257 390 728 793", "structure_Å": "O1 0.00 0.00 1.36; Si2 -1.08 0.93 0.53; O3 0.34 2.77 1.48; Ru(s) 1.40 -0.13 -0.07; Ru(s) -1.09 2.36 -1.50; Ru(s) -0.80 -0.40 -1.57; Ru(s) -3.19 0.75 -0.66; Ru(s) 1.16 2.66 -0.07"}}, "run_times": ["a search for a fragment's poses with the learned potential PET-MAD (83 atoms): 288 s on 16 vCPUs (AMD EPYC).", "a search for a step's saddles with the learned potential PET-MAD (83 atoms): 447 s on 16 vCPUs (Intel Xeon).", "rev-vdW-DF2 search for a saddle and its ends in our DFT code, with the learned potential PET-MAD choosing the steps, 2 runs (83 atoms): 1,179 to 1,195 s each on 16 vCPUs (AMD EPYC, Intel Xeon).", "rev-vdW-DF2 relaxation of a slab in our DFT code (80 atoms): 45 s on 16 vCPUs (AMD EPYC).", "rev-vdW-DF2 single point on a slab in our DFT code, with a search for lower electronic states, 3 runs (80 to 83 atoms): 29 to 543 s each on 16 vCPUs (AMD EPYC, Intel Xeon).", "r²SCAN+rVV10 single point on a slab in our DFT code, with a search for lower electronic states, 2 runs (80 to 83 atoms): 156 to 665 s each on 16 vCPUs (AMD EPYC, Intel Xeon).", "optB88-vdW single point on a slab in our DFT code, with a search for lower electronic states, 2 runs (80 to 83 atoms): 54 to 60 s each on 16 vCPUs (AMD EPYC).", "RPBE single point on a slab in our DFT code, with a search for lower electronic states, 2 runs (80 to 83 atoms): 37 to 58 s each on 16 vCPUs (AMD EPYC).", "searches for saddles and their ends with a learned potential, and not DFT (83 atoms): 24 s on one shared H100.", "rev-vdW-DF2 force constants of an adsorbate by finite differences in our DFT code (83 atoms): 374 s on 16 vCPUs (AMD EPYC)."]}